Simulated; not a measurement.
{"property": "core-level binding energies and their shifts (XPS)", "surface": "hydroxylated monoclinic ZrO₂(001), with 7.5 bridging OH per nm²", "species": "What this step leaves on the surface.", "step": "First ligand exchange, on hydroxylated monoclinic ZrO₂(001), with 7.5 bridging OH per nm²: Ta(NMe₂)₅ binds at O–H and loses NMe₂ as HNMe₂", "equation": "O–H* + Ta(NMe₂)₅ → O–Ta(NMe₂)₄* + HNMe₂", "notation": "A star marks what is bound to the surface. NMe₂ is dimethylamido.", "molecules": ["Ta(NMe₂)₅, pentakis(dimethylamido)tantalum (PDMAT)", "HNMe₂, dimethylamine"], "structure_from": "r²SCAN+rVV10 in our DFT code relaxed it, after a search with a learned potential. In that functional the step's energy is -1.72 eV, where a negative one is downhill. That doesn't show that the step occurs, and the product may have lower forms.", "series": ["Core levels after a step on several surfaces: Ta(NMe₂)₅ binds at X–H and loses NMe₂ as HNMe₂, changing the surface", "Core levels after a step on hydroxylated monoclinic ZrO₂(001), with 7.5 bridging OH per nm²: TaL₅ binds at O–H and loses L as HL, changing the ligand L", "Core levels after a step on hydroxylated monoclinic ZrO₂(001), with 7.5 bridging OH per nm²: Ta(NMe₂)₅ loses one NMe₂ after another, the first as it arrives from the gas, changing the number of ligands already lost"], "slab": "The slab was cut from the bulk crystal, with 4 trilayers, of which the lowest is held. Water was split on it, at places that were sought with the learned potential PET-MAD and ranked in r²SCAN+rVV10. Its back has the same ending, which is held too. Here its cell has 72 O, 32 Zr, 39 H, Ta, 8 C and 4 N in all, on 1.07 nm², which makes 0.93 of the added species per nm².", "definition": "A binding energy is the energy that takes one electron out of that atom's core shell, with the other electrons relaxed and the nuclei held, as in the main line of an X-ray photoelectron spectrum (XPS). It counts from the clean face's vacuum level, with the substrate's own lines held where they are on the clean face, as spectra are aligned in practice. A measured spectrum counts from the sample's Fermi level, and so lies several eV lower, so it's the distances between the lines here, the substrate's included, that compare with one. A shift is this line less the other, so that a positive one is a higher binding energy. Its initial-state part is the change in the depth of the shell's Kohn–Sham level without a hole, and its final-state part is the rest, which is negative where the hole is better screened. Satellites, multiplets and vibrations are left out.", "method": "Plane-wave PAW DFT in VASP 6.6.1, in r²SCAN, HSE06 and PBEsol, all on that one structure, with a cutoff of 450 eV, real-space projectors, Gaussian smearing of 0.05 eV, the Γ point, and the Coulomb kernel cut off across the vacuum. The PAW files are O, Zr_sv, H, Ta_pv, C and N_GW. Each energy is the difference of two self-consistent total energies, with and without the hole (ΔSCF). The hole is spherical and has no spin, and the rest of the core is frozen. The runs have no spin. The electron leaves the slab. Our own classical correction turns the thin slab, with a hole in every cell, into a thick solid with one hole. It treats the hole as a charge in a layered dielectric (after Komsa and Pasquarello, Phys. Rev. Lett. 110, 095505, 2013), whose permittivity is the slab's own answer to a field in r²SCAN. With a hole the bands' fillings are held, with few or no empty bands, so VASP's warnings of too few bands and of their order are expected. The energy is minimised until a step gains under 3 meV, or for at most 16 steps (twice, if those still gain over 30), in PBEsol from the ground state's orbitals, and then in each other functional from the last one's. That aims at the state which grows out of the ground state, though where the hole pulls an empty level down, electrons can drift into it. Charges are Bader's, from critic2, and count the hole's own. They're only a rough guide to a shift, since a hole makes its atom's basin swell, and the border between two atoms of one element moves easily. So a species' gain of Bader electrons overstates what the hole draws from the slab, most of all where its atom is bonded to the surface. A bond here is a distance within about 0.4 Å of the sum of two covalent radii.", "scale": "The calculation gives only differences, so each functional is made to match one measured line of each element, which no shift depends on: Ta 4f7/2 at 21.6 eV from the Fermi level in tantalum (as given by the X-Ray Data Booklet), with HSE06 made to match r²SCAN on TaCl5 gas instead; N 1s at 405.52 eV in NH3 gas (as given by Jana and Herbert, 2023); C 1s at 290.84 eV in CH4 gas (as given by Wang and Chong, 2025); Zr 3d5/2 at 178.8 eV from the Fermi level in zirconium (as given by the X-Ray Data Booklet), with HSE06 made to match r²SCAN on ZrCl4 gas instead; O 1s at 539.9 eV in H2O gas (as given by Ozaki et al., 2016). ", "known_errors": "Our lab check was on OH, water and small molecules on oxides, half of them on TiO₂. r²SCAN missed 14 measured shifts between two lines of one element in one sample by 0.30 eV on average, or 11% of their mean size (HSE06 by 0.31 eV and PBEsol by 0.29 eV), and by 1.1 at most, and had the right sign in 14 of the 14 of 0.2 eV or more. It missed 4 distances between lines of unlike elements by 0.34 eV on average, or 0.16% (HSE06 by 0.26 eV and PBEsol by 0.53 eV), and by 0.5 at most. That met our own marks. It had no case like this one, with such a species on this sort of substrate, so these values' errors may be larger. A transition metal's own line in a compound is less sure: r²SCAN missed 6 measured shifts of Ti, Cr, Fe and Co between gases by 0.45 eV on average, or 18% (HSE06 by 0.30 eV). The scale of Ta and Zr is set in a metallic crystal, and carries over to other materials less well. On such scales r²SCAN's binding energies of gases were off from measurements by -0.1 to +0.1 eV for Sn, -1.2 to -0.3 eV for Ti, -1.1 to -0.3 eV for Cr, +0.3 to +0.4 eV for Fe and +0.2 to +0.9 eV for Co (at most 0.3%), and no other element was tested. A distance between such a line and another element's has that error too, and shifts between like compounds should be surer. On the molecules by which we chose the PAW files, r²SCAN's shifts differed on average from those of all-electron PySCF, whose whole core relaxes, by 0.19 eV for Ta (6%; 3 molecules; 0.07 eV in the final-state part alone), 0.04 eV for N (1%; 8 molecules; 0.02 eV in the final-state part alone), 0.05 eV for C (1%; 10 molecules; 0.03 eV in the final-state part alone), 0.05 eV for Zr (2%; 4 molecules; 0.05 eV in the final-state part alone) and 0.03 eV for O (2%; 8 molecules; 0.05 eV in the final-state part alone). In tests on a few insulators and semiconductors, a line moved by 0.03 eV on average and 0.16 at most with the holes twice as far apart, at the same coverage (21 holes, in PBEsol); by 0.03 eV on average and 0.10 at most with a thicker slab (9 holes, in PBEsol); by 0.01 eV on average and 0.08 at most with a finer k-mesh (15 holes, in PBEsol); by 0.03 eV on average and 0.13 at most with a cutoff of 600 eV and exact projectors (9 holes, in r²SCAN). Between our thin slabs of one compound, the distance of the substrate's own lines from each other varies by up to about 0.4 eV (0.7 in SrTiO₃). No shift of a surface species from a free molecule was checked against measurements, and such a one also has the error of the face's vacuum level. The lines are for this coverage, and include the field of the species in the other cells. In three PBEsol tests outside metals, a quarter of the coverage moved a line by 0.14 to 0.37 eV, or 14 to 27% of the species' change to the vacuum level. A line also depends on its structure: bonds 0.02 Å shorter moved one molecule's Hf 4f by 0.22 eV.", "substrate": {"about": "Its own lines are of a hole on one atom near the clean slab's middle, which is only 5 Å under its outermost atoms, moved by their initial-state shifts to the mean of that element's atoms there.", "binding_energy_eV": {"Zr 3d5/2": {"r²SCAN": 186.62, "HSE06": 186.68, "PBEsol": 186.25}, "O 1s": {"r²SCAN": 535.02, "HSE06": 535.05, "PBEsol": 535.13}}, "standard_deviation_of_those_atoms'_levels_in_r²SCAN_eV": {"Zr": 0.03, "O": 0.14}, "electronic_permittivity_in_the_slab's_middle_in_r²SCAN": 4.6, "change_of_the_vacuum_level_from_the_clean_face's_in_r²SCAN_eV": -0.71}, "lines": [{"line": "Ta 4f7/2", "atom": "Ta1", "which_is": "Ta in C8H24N4Ta, bonded to 4 N, and to 2 O of the surface", "atoms_like_it_with_itself": 1, "bond_lengths_ang": {"N": [2.02, 2.03, 2.15, 2.16], "surface O": [2.01, 2.12]}, "height_over_the_clean_face's_outermost_heavy_atom_ang": 1.5, "binding_energy_eV": {"r²SCAN": 30.1, "HSE06": 30.13, "PBEsol": 29.58}, "shifts": [{"from": "free Ta(NMe2)5's Ta bonded to 5 N", "eV": {"r²SCAN": 0.73, "HSE06": 0.79, "PBEsol": 0.68}, "initial-state_part_in_r²SCAN_eV": 1.65, "final-state_part_in_r²SCAN_eV": -0.92}], "in_r²SCAN": {"bader_charge_without_and_with_the_hole_e": [2.69, 2.41], "species'_gain_of_bader_electrons_with_the_hole": 0.36, "correction_for_the_hole's_images_already_included_eV": 3.51}}, {"line": "N 1s", "atom": "N2", "which_is": "N in C8H24N4Ta, bonded to 2 C and Ta, and to Zr of the surface", "atoms_like_it_with_itself": 2, "bond_lengths_ang": {"C": [1.46, 1.47], "Ta": [2.15], "surface Zr": [2.66]}, "height_over_the_clean_face's_outermost_heavy_atom_ang": 1.1, "binding_energy_eV": {"r²SCAN": 402.63, "HSE06": 402.72, "PBEsol": 402.78}, "shifts": [{"from": "free Ta(NMe2)5's N bonded to 2 C and Ta (the mean of 5 such atoms, at 402.88 eV in r²SCAN, which lie from 402.74 to 403.32)", "eV": {"r²SCAN": -0.26, "HSE06": -0.22, "PBEsol": -0.28}, "initial-state_part_in_r²SCAN_eV": 0.82, "final-state_part_in_r²SCAN_eV": -1.08}], "in_r²SCAN": {"bader_charge_without_and_with_the_hole_e": [-1.24, -1.19], "species'_gain_of_bader_electrons_with_the_hole": 0.19, "range_of_the_like_atoms'_initial-state_shifts_from_this_one_eV": [0.0, 0.23], "correction_for_the_hole's_images_already_included_eV": 3.44}}, {"line": "C 1s", "atom": "C3", "which_is": "C in C8H24N4Ta, bonded to 3 H and N", "atoms_like_it_with_itself": 8, "bond_lengths_ang": {"H": [1.08, 1.1, 1.1], "N": [1.45]}, "height_over_the_clean_face's_outermost_heavy_atom_ang": 2.4, "binding_energy_eV": {"r²SCAN": 290.3, "HSE06": 290.35, "PBEsol": 290.25}, "shifts": [{"from": "free Ta(NMe2)5's C bonded to 3 H and N", "eV": {"r²SCAN": -0.37, "HSE06": -0.33, "PBEsol": -0.39}, "initial-state_part_in_r²SCAN_eV": 0.63, "final-state_part_in_r²SCAN_eV": -1.0}], "in_r²SCAN": {"bader_charge_without_and_with_the_hole_e": [0.42, -0.75], "species'_gain_of_bader_electrons_with_the_hole": 0.14, "range_of_the_like_atoms'_initial-state_shifts_from_this_one_eV": [-0.3, 0.19], "correction_for_the_hole's_images_already_included_eV": 3.57}}, {"line": "N 1s", "atom": "N4", "which_is": "N in C8H24N4Ta, bonded to 2 C and Ta", "atoms_like_it_with_itself": 2, "bond_lengths_ang": {"C": [1.45, 1.46], "Ta": [2.03]}, "height_over_the_clean_face's_outermost_heavy_atom_ang": 3.2, "binding_energy_eV": {"r²SCAN": 402.75, "HSE06": 402.82, "PBEsol": 402.92}, "shifts": [{"from": "free Ta(NMe2)5's N bonded to 2 C and Ta (the mean of 5 such atoms, at 402.88 eV in r²SCAN, which lie from 402.74 to 403.32)", "eV": {"r²SCAN": -0.14, "HSE06": -0.12, "PBEsol": -0.13}, "initial-state_part_in_r²SCAN_eV": 0.89, "final-state_part_in_r²SCAN_eV": -1.03}], "in_r²SCAN": {"bader_charge_without_and_with_the_hole_e": [-1.24, -1.18], "species'_gain_of_bader_electrons_with_the_hole": 0.23, "range_of_the_like_atoms'_initial-state_shifts_from_this_one_eV": [0.0, 0.09], "correction_for_the_hole's_images_already_included_eV": 3.63}}, {"line": "Zr 3d5/2", "atom": "Zr5", "which_is": "surface Zr bonded to 7 O, and to N of the species", "atoms_like_it_with_itself": 1, "bond_lengths_ang": {"O": "2.03 to 2.35", "species N": [2.66]}, "height_over_the_clean_face's_outermost_heavy_atom_ang": -1.4, "binding_energy_eV": {"r²SCAN": 186.62, "HSE06": 186.7, "PBEsol": 186.22}, "shifts": [{"from": "the substrate's own line", "eV": {"r²SCAN": 0.0, "HSE06": 0.02, "PBEsol": -0.03}, "initial-state_part_in_r²SCAN_eV": 0.12, "final-state_part_in_r²SCAN_eV": -0.12}], "in_r²SCAN": {"bader_charge_without_and_with_the_hole_e": [2.65, 2.66], "correction_for_the_hole's_images_already_included_eV": 3.24}}, {"line": "O 1s", "atom": "O6", "which_is": "surface O bonded to 2 Zr, and to Ta of the species", "atoms_like_it_with_itself": 2, "bond_lengths_ang": {"Zr": [2.19, 2.22], "species Ta": [2.01]}, "height_over_the_clean_face's_outermost_heavy_atom_ang": 0.0, "binding_energy_eV": {"r²SCAN": 534.72, "HSE06": 534.75, "PBEsol": 534.86}, "shifts": [{"from": "the substrate's own line", "eV": {"r²SCAN": -0.3, "HSE06": -0.3, "PBEsol": -0.27}, "initial-state_part_in_r²SCAN_eV": -0.24, "final-state_part_in_r²SCAN_eV": -0.06}], "in_r²SCAN": {"bader_charge_without_and_with_the_hole_e": [-1.27, -0.8], "range_of_the_like_atoms'_initial-state_shifts_from_this_one_eV": [0.0, 0.23], "correction_for_the_hole's_images_already_included_eV": 3.33}}, {"line": "Zr 3d5/2", "atom": "Zr7", "which_is": "surface Zr bonded to 6 O, and to N of the species", "atoms_like_it_with_itself": 1, "bond_lengths_ang": {"O": [2.05, 2.05, 2.15, 2.16, 2.19, 2.25], "species N": [2.54]}, "height_over_the_clean_face's_outermost_heavy_atom_ang": -1.1, "binding_energy_eV": {"r²SCAN": 186.63, "HSE06": 186.73, "PBEsol": 186.23}, "shifts": [{"from": "the substrate's own line", "eV": {"r²SCAN": 0.01, "HSE06": 0.06, "PBEsol": -0.02}, "initial-state_part_in_r²SCAN_eV": 0.03, "final-state_part_in_r²SCAN_eV": -0.02}], "in_r²SCAN": {"bader_charge_without_and_with_the_hole_e": [2.65, 2.66], "correction_for_the_hole's_images_already_included_eV": 3.25}}], "agreement_of_the_functionals": {"shifts_whose_sign_they_agree_on": 5, "shifts_whose_sign_they_disagree_on": 0, "other_shifts_within_0.1_eV_of_zero_in_one_or_more": 2, "their_mean_span": "0.06 eV, or 22% of the shifts' mean size"}, "clean_face's_top_atoms'_binding_energies_in_r²SCAN_eV": ["O bonded to H and 2 Zr, 0.0 Å deep: 536.23", "Zr bonded to 6 O, 1.2 Å deep: 186.58", "Zr bonded to 7 O, 1.5 Å deep: 186.75", "O bonded to 2 Zr, 0.3 Å deep: 534.55", "O bonded to 3 Zr, 1.8 Å deep: 534.93", "O bonded to 4 Zr, 2.6 Å deep: 535.42", "O bonded to H and 2 Zr, 0.7 Å deep: 536.41"], "structure": {"about": "In Å, with z along the outward normal. The atoms with lines are numbered, and the rest of the species and the slab's nearest atoms follow.", "cell_ang": [[10.255, 0.0, 0.0], [0.0, 10.464, 0.0], [0.0, 0.0, 27.0]], "atoms": ["Ta1 0.00 0.00 0.00", "N2 -2.07 0.42 -0.38", "C3 0.83 2.86 0.93", "N4 -0.61 -1.03 1.65", "Zr5 -1.23 0.45 -2.91", "O6 0.20 1.35 -1.47", "Zr7 1.03 -2.13 -2.60", "C 1.99 -2.48 0.58", "N 1.68 -1.33 -0.28", "C 2.76 -0.36 -0.01", "H 3.00 -2.85 0.36", "H 1.29 -3.30 0.45", "H 1.97 -2.18 1.64", "H 2.63 0.57 -0.58", "H 3.72 -0.79 -0.29", "H 2.82 -0.12 1.05", "C 1.41 1.19 2.48", "N 0.68 1.45 1.24", "H 1.40 0.13 2.73", "H 0.97 1.75 3.31", "H 2.45 1.52 2.39", "H 0.61 3.47 1.81", "H 0.17 3.17 0.13", "H 1.88 3.09 0.64", "C -3.00 -0.62 0.04", "C -2.42 1.66 0.32", "H -3.01 -0.74 1.13", "H -2.72 -1.59 -0.37", "H -4.04 -0.41 -0.24", "H -2.36 1.54 1.41", "H -1.74 2.47 0.04", "H -3.44 1.98 0.09", "C -1.08 -0.55 2.93", "C -0.91 -2.45 1.53", "H -0.98 0.53 3.01", "H -2.13 -0.80 3.09", "H -0.51 -1.01 3.76", "H -1.97 -2.64 1.75", "H -0.71 -2.83 0.53", "H -0.32 -3.04 2.24", "H 6.08 0.83 -1.45", "O -5.52 -1.15 -1.94", "O -2.95 -0.59 -3.27", "H -1.68 -2.52 -1.85", "O 2.24 -0.61 -3.26", "O -0.53 -1.16 -1.69", "H 0.71 -4.49 -1.17", "O -2.24 2.28 -2.49", "O 2.85 -3.22 -2.29", "O 0.42 -3.62 -4.05", "H -1.63 2.95 -2.08", "Zr 0.97 2.98 -2.71", "O 0.13 -3.79 -1.50", "O -0.42 4.10 -1.82", "O -1.93 1.10 -4.94", "O -0.09 -1.10 -4.26", "H 3.46 -2.60 -1.83", "O 0.36 1.58 -4.06", "O 2.88 2.09 -2.25", "O 5.36 1.45 -1.64", "O -2.29 -3.18 -2.26", "H 3.50 2.75 -1.87", "Zr 4.04 0.38 -3.06", "Zr -4.14 -2.21 -2.81"]}, "run_times": ["the ground state of a slab in VASP, in PBEsol and then r²SCAN and then HSE06, with its answer to a field (156 atoms): 2,026 s on 16 vCPUs (AMD EPYC).", "a core hole of a slab in VASP, in PBEsol and then r²SCAN and then HSE06, 7 runs (156 atoms): 1,400 to 1,883 s each on 16 vCPUs (AMD EPYC, Intel Xeon)."]}